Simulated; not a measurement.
{"formula": "BaCoO2Cl", "space_group": "Cmcm", "property": "refractive index and optical absorption", "method": {"name": "r²SCAN+U by independent particles, moved to HSE06's gap, without excitons, local fields, phonons or spin–orbit coupling", "program": "dft", "known_error": "We have no test on magnets, and in our tests on 54 other crystals with direct gaps over 1.2 eV, it missed the refractive index measured below the gap by 3% on average."}, "notes": ["In a magnet one shift for all transitions is crude, and those within an ion's own shell, which colour many such crystals, are missing.", "The onsets share the error of HSE06's gap. In our tests on 44 magnetic insulators of 3d metals, HSE06 missed the measured gap, mostly an edge of absorption, by 0.7 eV on average, and was usually too wide.", "Coordinates of k are in the reciprocal axes of the conventional cell.", "The remaining notes are on the crystal's structure and ground state.", "In our tests on oxides, the gap in r²SCAN with a U missed measured ones by 0.5 eV on average, and was about as often too wide as too narrow.", "r²SCAN+U can choose the wrong magnetic order, or give one to a crystal that really has none."], "values": {"refractive_index_at_long_wavelengths": 1.83, "electronic_permittivity": 3.36, "refractive_index_at_589_nm": 1.88, "refractive_index_at_589_nm_by_polarisation": {"along a": 1.92, "along b": 1.69, "along c": 2.01}, "birefringence_at_long_wavelengths": 0.276, "birefringence_at_589_nm": 0.319, "abbe_number": 24, "onset_of_direct_absorption_at_1_per_μm_eV": 3.7, "onset_above_band_gap_eV": 0.0, "onset_of_direct_absorption_at_10_per_μm_eV": 4.95, "direct_absorption_at_589_nm_per_μm": 0, "efficiency_of_an_ideal_solar_cell_0.5_μm_thick_by_direct_absorption_percent": 0.5}, "structure": {"cell": {"a": 5.758, "b": 13.329, "c": 5.39}, "sites": [["Ba", "4c", 0, 0.1279, 0.25], ["Co", "4c", 0, 0.4914, 0.25], ["O", "8e", 0.286, 0, 0], ["Cl", "4c", 0, 0.7452, 0.25]], "relaxed_in": "r²SCAN+U (U = 2.3 eV on Co)", "starting_structure": "a calculated one from the Alexandria database"}, "ground_state": {"method": "r²SCAN+U", "program": "dft", "energy_above_hull_meV_per_atom": 18, "magnetic_order": "antiferromagnetic"}, "notes_on_the_results": {"notes": ["Every transition is moved up by 1.53 eV, which makes the least direct gap 3.70 eV, as in HSE06. That is also its band gap.", "The transition across r²SCAN+U's least direct gap, at the zone-boundary point k = (0.5, 0.5, 0.5), is weak: its Kane energy 2|p|²/m is 0.19 eV, as a mean over polarisations (0.56 along a, 0.00 along b and 0.00 along c). No transition at that point up to 3.0 eV higher has a mean Kane energy of 1 eV.", "Some polarisation reaches 1 per μm at 3.70 eV, and at 4.97 eV all of them do, a spread of 1.27 eV. By axis, it is first reached at 3.70 eV along a, 4.97 eV along b and 4.47 eV along c.", "Up to 11 eV, the mean ε₂, smoothed by 0.1 eV, has 5 peaks, of which the lowest in energy and the most prominent are 0.50 at 3.9 eV, 3.8 at 5.1 eV, 2.2 at 7.1 eV and 4.9 at 9.7 eV."]}, "run_times": {"this_property": ["HSE06 single point with band energies (10 atoms, 36 k-points, bands at 3 k-points, spin-polarised): 37 s on 16 vCPUs (Intel Xeon).", "r²SCAN+U single point with independent-particle optics (10 atoms, 200 k-points, 100-point k-mesh for the optics, 106 bands, k·p interpolation between the k-points, spin-polarised): 2.5 min on 4 vCPUs (Intel Xeon).", "r²SCAN+U single point with independent-particle optics (10 atoms, 200 k-points, 1 k-point for the optics, 37 empty bands, spin-polarised): 2.1 min on 4 vCPUs (Intel Xeon).", "Together these used 28 vCPU-minutes."]}}